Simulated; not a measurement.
{"series": "SiI2OCH3*, on the clean faces of conductors", "what_changes": "the face", "about": "These values are gathered from the members' own records, and the series may have further members that aren't given here. A pair of members is compared in the methods that have both. The methods disagree on it if two put it in opposite orders, each by more than any stated margin, and it's otherwise too close to tell if one is within that margin. Signs are counted likewise. A percentage is null where the mean size is within the margin. Agreement between methods doesn't show that they're right.", "quantities": [{"quantity": "the energy of CH4(g) + H2O(g) + SiH4(g) + 2 HI(g) → SiI2OCH3* + 4.5 H2(g), in eV", "methods_and_checks": ["Plane-wave PAW DFT. rev-vdW-DF2 made the structures and vibrations, from starts that learned potentials proposed, and r²SCAN+rVV10, optB88-vdW and RPBE are single points on those structures. optB88-vdW is close kin to rev-vdW-DF2, so their agreement shows little, and RPBE has no dispersion, so it binds large fragments too weakly. A star marks what is adsorbed. Each fragment is alone in its cell on a clean face, where a film that grows is crowded and rough. Energies are electronic, with no zero-point energy unless they say so. Against 9 binding energies of H, O and small molecules on Ru, Rh and Ir, derived from measurements, the mean absolute error was 0.33 eV (29% of the mean size) in rev-vdW-DF2, 0.49 (43%) in r²SCAN+rVV10, 0.33 (29%) in optB88-vdW and 0.29 (25%) in RPBE. In rev-vdW-DF2, all of them were too strong. RPBE's error is mostly that of NH₃ and two alkanes, which it binds too weakly or not at all. In rev-vdW-DF2, 7 differences between them of over 0.2 eV (0.61 on average) were 25% off, and 100% had the right sign. So rev-vdW-DF2 missed our pass mark (0.2 eV and 25%, with differences under 50% off and 85% right in sign). Trends between faces are barely tested. No measured case had a halogen, a precursor or a large ligand, or was on Mo or a compound."], "members": [{"member": "HfSi(210)", "rev-vdW-DF2": -3.55, "r²SCAN+rVV10": -3.51, "optB88-vdW": -3.71, "RPBE": -1.77}, {"member": "NbSi₂(10-12)", "note": "In DFT 1 of its 5 starts didn't stay whole, and the lowest of those became SiIOCH3* + I*, so this minimum may be a high and short-lived one, whose energy is no guide to how strongly the face binds it.", "rev-vdW-DF2": -2.62, "r²SCAN+rVV10": -2.55, "optB88-vdW": -2.69, "RPBE": -0.9}, {"member": "TaSi₂(10-12)", "rev-vdW-DF2": -2.61, "r²SCAN+rVV10": -2.58, "optB88-vdW": -2.68, "RPBE": -0.88}, {"member": "ZrSi₂(021)", "note": "In DFT 1 of its 6 starts didn't stay whole, and the lowest of those became SiIOCH3* + I*, so this minimum may be a high and short-lived one, whose energy is no guide to how strongly the face binds it.", "rev-vdW-DF2": -2.75, "r²SCAN+rVV10": -2.83, "optB88-vdW": -2.92, "RPBE": -1.06}], "agreement": {"margin": 0.05, "all methods but RPBE": {"on_each_member's_sign": {"agree": 4, "disagree": 0}, "on_each_pair's_order": {"agree": 5, "disagree": 0, "too_close_to_tell": 1}}, "all methods": {"on_each_member's_sign": {"agree": 4, "disagree": 0}, "on_each_pair's_order": {"agree": 5, "disagree": 0, "too_close_to_tell": 1}}, "r²SCAN+rVV10 against rev-vdW-DF2": {"on_each_member's_sign": {"agree": 4, "disagree": 0}, "on_each_pair's_order": {"agree": 5, "disagree": 0, "too_close_to_tell": 1}, "mean_difference": 0.015, "mean_absolute_difference_as_percent_of_the_mean_size": 1.9, "mean_absolute_difference_in_changes_between_members_as_percent_of_their_mean_size": 15.6}, "optB88-vdW against rev-vdW-DF2": {"on_each_member's_sign": {"agree": 4, "disagree": 0}, "on_each_pair's_order": {"agree": 5, "disagree": 0, "too_close_to_tell": 1}, "mean_difference": -0.118, "mean_absolute_difference_as_percent_of_the_mean_size": 4.1, "mean_absolute_difference_in_changes_between_members_as_percent_of_their_mean_size": 13.2}, "RPBE against rev-vdW-DF2": {"on_each_member's_sign": {"agree": 4, "disagree": 0}, "on_each_pair's_order": {"agree": 5, "disagree": 0, "too_close_to_tell": 1}, "mean_difference": 1.73, "mean_absolute_difference_as_percent_of_the_mean_size": 60.0, "mean_absolute_difference_in_changes_between_members_as_percent_of_their_mean_size": 9.5}}}]}